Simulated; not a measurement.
{"formula": "Gd2SiBr2", "space_group": "P-3m1", "property": "effective masses", "method": {"name": "r²SCAN+rVV10 without spin–orbit coupling or phonons, as the bare bands' conductivity masses, averaged over each edge's carriers at 300 K", "program": "The DFT code and BoltzTraP2 26.3.1", "known_error": "We have no test on magnets, whose masses depend strongly on the functional."}, "notes": ["A carrier's mass is the harmonic mean over directions.", "The distance to the next band is the least at one k-point, among the states within 0.1 eV of the edge.", "The masses are averaged over magnetic domains.", "Spin–orbit coupling on its heavy atoms can change the masses markedly.", "The moments are held in their order, which a real crystal may have lost at 300 K. Another order, even of nearly the same energy, can halve or double a heavy mass.", "The remaining notes are on the crystal's structure and ground state.", "r²SCAN+rVV10 can choose the wrong magnetic order, or give one to a crystal that really has none."], "caution": "Some of these results are doubtful; see the notes after them.", "values": {"electron_mass_mₑ": 0.35, "electron_masses_by_direction_mₑ": {"in the ab plane": 0.25, "along c": 1.2}, "electron_density_of_states_mass_mₑ": 1.1, "effective_density_of_conduction_states_at_300_K_per_cm3": 2.7e+19, "distance_to_the_next_conduction_band_of_its_spin_eV": 0.0, "hole_mass_mₑ": 1.5, "hole_masses_by_direction_mₑ": {"in the ab plane": 0.99, "along c": 25}, "hole_density_of_states_mass_mₑ": 2.4, "effective_density_of_valence_states_at_300_K_per_cm3": 9.5e+19, "distance_to_the_next_valence_band_of_its_spin_eV": 0.0}, "structure": {"cell": {"a": 4.147, "c": 9.848}, "sites": [["Gd", "2d", "1/3", "2/3", 0.1642], ["Si", "1a", 0, 0, 0], ["Br", "2d", "1/3", "2/3", 0.6574]], "relaxed_in": "r²SCAN+rVV10", "starting_structure": "a calculated one from the Alexandria database"}, "ground_state": {"method": "r²SCAN+rVV10", "program": "dft", "energy_above_hull_meV_per_atom": 0, "magnetic_order": "antiferromagnetic"}, "notes_on_the_results": {"notes": ["The gap of these bands, 0.19 eV, is well under HSE06's, 0.35, so a light band's mass is probably too light.", "The magnetic cell is twice as large as the crystal's primitive cell. That folds the bands, so the next band can be the same one, brought from another wavevector.", "The remaining notes are on the crystal's structure and ground state.", "In r²SCAN+rVV10, a gap as narrow as this crystal's is often half the real one, or less."]}, "run_times": {"this_property": ["r²SCAN+rVV10 single point with band energies, 6 runs (10 atoms, 288 k-points, spin-polarised): from 21 s to 63 s (both of those: bands at 320 k-points) on 16 vCPUs, summing to 4.2 min.", "BoltzTraP2, band interpolation and Boltzmann transport (10 atoms, 10 bands, 814 irreducible k-points): 33 s on 4 vCPUs (Intel Xeon).", "Together these used 70 vCPU-minutes."]}}